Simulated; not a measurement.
{"formula": "Sc3Mo2Si3", "space_group": "P6_3/mcm", "property": "plasma frequency and Fermi velocity", "method": {"name": "r²SCAN", "program": "The DFT code and BoltzTraP2 26.3.1", "known_error": "In our tests on 28 metals, its plasma frequencies missed the measured ones by 13% in the median and were mostly too high, most of all in the magnets Fe and FeSn, at 1.7 and 2.6 times the measured."}, "notes": ["The sums over the Fermi surface are at 300 K, without spin–orbit coupling. The plasma frequency is Drude's, unscreened. All electrons are taken to have one mean free path λ, which isn't calculated. Correlations that make electrons heavier are left out."], "caution": "Some of these results are doubtful; see the notes after them.", "values": {"plasma_frequency_eV": 2.1, "rms_fermi_velocity_1e5_m_per_s": 2.49, "resistivity_times_mean_free_path_1e-16_ohm_m2": 35.4, "lowest_plasma_frequency_eV": 1.92, "highest_plasma_frequency_eV": 2.43, "resistivity_times_mean_free_path_along_best_axis_1e-16_ohm_m2": 28.9, "resistivity_times_mean_free_path_along_worst_axis_1e-16_ohm_m2": 40.0}, "structure": {"cell": {"a": 7.688, "c": 5.258}, "sites": [["Sc", "6g", 0.2495, 0, 0.25], ["Mo", "4d", "1/3", "2/3", 0], ["Si", "6g", 0.6008, 0, 0.25]], "relaxed_in": "r²SCAN", "starting_structure": "a calculated one from the Alexandria database"}, "ground_state": {"method": "r²SCAN", "program": "dft", "energy_above_hull_meV_per_atom": 21, "magnetic_order": "none"}, "notes_on_the_results": {"notes": ["The plasma frequency is 1.92 eV in the ab plane and 2.43 along c, with a root mean square of 2.10. On their own k-mesh, these sums have 0.46 states per eV and atom at the Fermi level.", "The resistivity times λ is 40.0 × 10⁻¹⁶ Ω m² in the ab plane and 28.9 along c, with a harmonic mean of 35.4.", "A check of the slopes at some points suggests that the interpolation makes the plasma frequency about 6% too low."]}, "run_times": {"this_property": ["r²SCAN single point with band energies, 36 runs (16 atoms, 200 k-points): from 7 s (bands at 35 k-points) to 70 s (bands at 1,192 k-points) on 16 vCPUs, summing to 25 min.", "BoltzTraP2, band interpolation and Boltzmann transport, 6 runs (16 atoms): from 3 s (7 bands, 35 irreducible k-points) to 95 s (8 bands, 2,964 irreducible k-points) on 4 vCPUs (AMD EPYC), summing to 2.0 min.", "BoltzTraP2, band interpolation and Boltzmann transport, 2 runs (16 atoms, 8 bands): 8.2 min (8,100 irreducible k-points) and 34 min (16,698 irreducible k-points) on 32 vCPUs.", "Together these used 29 vCPU-hours."]}}